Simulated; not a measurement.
{"formula": "AgInS2", "space_group": "Pna2_1", "property": "point defect", "of": {"defect": "In on Ag's site"}, "method": {"name": "r²SCAN supercell at one k-point, searched from several starting structures in PBEsol, corrected for its size, and set against HSE06's band edges", "program": "VASP 6.6.1, with our DFT code for the band edges and the permittivity, and pydefect 0.10.1 for the correction", "known_error": "This sort of defect wasn't checked systematically, but donors' levels deeper than 0.1 eV were 0.4 eV from measured ones on average, and anion vacancies' 0.6 eV; formation energies were 0.5 eV off for Schottky and Frenkel pairs, nearly all in halides, and a like calculation of neutral oxygen vacancies was 0.8 eV off."}, "notes": ["Charges from +2 to 0 were calculated, in a supercell of 48 atoms whose images lie 9.8 Å apart. There, at one mean-value k-point, away from Γ, VASP relaxed ten defect structures with PBEsol, and then, with r²SCAN, the best at each charge that the defect held. A relaxation stops, often at its first step in the second functional, once it is predicted to gain under 4 meV more in the first or 8 meV in the second, and that gain is counted. One that runs out of steps may have up to 50 meV left. The size correction (after Kumagai and Oba) uses a static permittivity of 9.1 to 9.7 by axis.", "The remaining notes are on the crystal's structure and ground state.", "r²SCAN puts Cu's and Ag's filled d levels too high, so such a compound's gap is typically 0.6 to 1.1 eV too narrow, and can close."], "caution": "Some of these results are doubtful; see the notes after them.", "structure": {"cell": {"a": 7.049, "b": 8.297, "c": 6.744}, "sites": [["Ag", "4a", 0.0883, 0.124, 0], ["In", "4a", 0.0771, 0.6258, -0.0046], ["S", "4a", 0.0719, 0.6217, 0.3637], ["S", "4a", 0.0892, 0.1285, 0.3786]], "relaxed_in": "r²SCAN", "starting_structure": "a measured one from the Crystallography Open Database"}, "values": {"host_band_gap_eV": 1.6, "stable_charges": null, "transition_levels": [{"charges": "+2/+1", "above_valence_band_eV": null, "below_conduction_band_eV": null}, {"charges": "+1/0", "above_valence_band_eV": null, "below_conduction_band_eV": null}], "formation_energy_with_fermi_level_at_valence_band_top_eV": {"+2": -1.29, "+1": null, "0": 1.58}, "formation_energy_with_fermi_level_in_mid_gap_eV": null, "growth_for_these_energies": {"favours_the_defect": "most", "chemical_potentials_from_elements_at_0_K_eV": {"In": -0.94, "Ag": 0.0}, "in_equilibrium_with": ["elemental Ag", "solid AgIn₅S₈ from the Materials Project"]}, "opposite_growth": {"chemical_potentials_from_elements_at_0_K_eV": {"In": -2.06, "Ag": -0.17}, "in_equilibrium_with": ["solid Ag₂S from the Materials Project", "solid AgS₂ (structure by analogy)"], "adds_to_formation_energy_eV": 0.95}, "unpaired_electrons": {"+2": 0, "+1": 1, "0": 0}}, "ground_state": {"method": "r²SCAN", "program": "our DFT code", "energy_above_hull_meV_per_atom": 0, "magnetic_order": "none"}, "notes_on_the_results": {"notes": ["Aligned by the mean electrostatic potential, HSE06's valence-band top lies 0.47 eV below r²SCAN's, and its conduction-band bottom 0.18 eV above r²SCAN's, whose gap is 0.96 eV with the supercell's settings. Unless it is said below, a deep level stays put while those edges move, so its depth changes by that edge's shift.", "The charges' crossing (+2/0) lies 1.44 eV above the valence-band top.", "At a charge of +2, it has 4 S at 2.49 Å, where Ag had 4 S at 2.56 Å. At a charge of 0, it has 4 S at 2.82 to 3.16 Å and 1 In at 3.44 Å, where Ag had 4 S at 2.56 Å, and lies 0.6 Å off the site, and one S atom has moved 1.1 Å away from the defect's site. At a charge of +1 the defect has the localised electron. 37% of its orbital is on one In, with 43% in all on four S nearby. The In's 4 bonds to S, of 2.49 Å, lengthen by 0.18 Å.", "The following capture's numbers are only for information, and aren't settled, since the energy of one of its two charges isn't. At a charge of +1 the defect can capture a hole from the valence-band top, which frees 1.29 eV. The atoms then move, by 2.7 amu^½ Å in mass-weighted distance, and give 0.58 eV to phonons, so the emission peaks at 0.71 eV. Of that relaxation, 0.10 eV is the correction for the cell's size, mostly for the ions' polarisation beyond it. The motion and its forces are only those within the cell. By the forces that set off that motion, the phonons' mean energy is 30 meV, and so the Huang–Rhys factor is 19. That makes the band 0.31 eV wide at half its height in the cold, and 0.43 eV at 300 K. The two states' parabolas cross 0.22 eV up, which is the classical barrier to capture without light. Any error in HSE06's gap passes into these energies.", "No run was made at a negative charge, since the search stops where PBEsol shows no level of the defect's own for more electrons, so such a state isn't ruled out.", "At a charge of +1 the electron is loosely trapped. In our tests such ones came out up to 1.1 eV deeper than in HSE06, so that charge's energy and levels aren't settled. That charge may be the lowest in mid-gap, so the energy there isn't settled.", "These numbers aren't settled, and are only for information. The charges that came out stable are +2, +1 and 0. With the Fermi level at the valence-band top, the formation energy came out at −0.01 eV at a charge of +1. A localised carrier's energy is from an orbital of the distorted cell without it, and moves with its band edge from r²SCAN to HSE06. Counted from the valence-band top, the runs put the level (+2/+1) at 1.29 eV and the level (+1/0) at 1.59 eV. In mid-gap the formation energy came out at 0.31 eV.", "With the Fermi level less than 0.65 eV above the valence-band top its energy is below zero, so it would form until it had pushed the Fermi level back.", "Places off the site weren't searched at a charge of +2, and so small an ion may lie lower at one. Only the nearest neighbours are listed, so longer bonds may be left out.", "Another form of this crystal is 1 meV per atom lower, so this one may be unstable to a distortion that this supercell can't hold."]}, "run_times": {"this_property": ["Our DFT code, r²SCAN single point (16 atoms, 36 k-points): 14 s on 4 vCPUs (AMD EPYC).", "Our DFT code, HSE06 single point (16 atoms, 54 k-points): 3.7 min on 16 vCPUs (AMD EPYC).", "Our DFT code, r²SCAN single point with band energies (16 atoms, 54 k-points, bands at 4 k-points): 22 s on 4 vCPUs (AMD EPYC).", "Our DFT code, r²SCAN DFPT Γ-point phonons, permittivity and Born charges with their ground state (16 atoms, 72 k-points, 294-point k-mesh for the density and further k-points of its own for the field's response): 3.9 min on 16 vCPUs (AMD EPYC).", "pydefect, finite-size charge corrections, 12 runs: 2 to 3 s each on 4 vCPUs (AMD EPYC), summing to 27 s.", "Its runs, timed or not, include those on the perfect crystal, and any on an element, but not those behind its hull of competing phases."]}}